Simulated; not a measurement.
{"title": "SiH₂Cl₂(g) → SiH₂Cl* + Cl*, at the two atoms of one dimer (bare Si and bare Si) on otherwise H-covered Si(001)-2×1, with one Sn atom in the nearest like top site that isn't bonded to the site", "sort": "dissociative adsorption", "process": "epitaxy on Si from the vapour, or its doping, pretreatment or contamination", "equation": "SiH₂Cl₂(g) → SiH₂Cl* + Cl*", "surface": "H-covered Si(001)-2×1, with one Sn atom in the nearest like top site that isn't bonded to the site: rows of dimers, eight to a cell. Each dangling bond bears H, except at the reacting site. The site is the two atoms of one dimer (Si and Si), which are bare. What it costs to uncover a site isn't counted. In the equation, * marks a group on the surface.", "molecules": ["dichlorosilane"], "series": [{"series": "dissociative adsorption, as a guest atom changes (reaction: SiH₂Cl₂(g) → SiH₂Cl* + Cl*; crystal: Si; face: (001)-2×1; cover of the other sites: H; at the two atoms of one dimer (bare Si and bare Si))", "what_changes": "a guest atom", "here": "with one Sn atom in the nearest like top site that isn't bonded to the site"}, {"series": "dissociative adsorption, as the reaction changes (crystal: Si; face: (001)-2×1; cover of the other sites: H; a guest atom: with one Sn atom in the nearest like top site that isn't bonded to the site; at the two atoms of one dimer (bare Si and bare Si))", "what_changes": "the reaction", "here": "SiH₂Cl₂(g) → SiH₂Cl* + Cl*"}], "method": {"slab": "The slab has 7 atomic layers, and was built at the bulk's r²SCAN+rVV10 lattice constants. Its lowest two layers are held, as is the underside's ending of H. The top's reconstruction and cover were chosen, and weren't tested against others. For this record DFT relaxed all but the 64 held atoms of the slab's 158 (SnSi₁₁₁H₄₆), in a periodic cell of 15.37 by 15.37 Å at 90° (2.36 nm²) that is 27.5 Å high.", "dft": "Plane-wave PAW DFT in our DFT code, with a cutoff of 510 eV (around which the plane waves fade out), the single k-point (0.25, 0.25), Gaussian smearing of 0.02 eV and a dipole correction. Each gas is one molecule in a box, at the same cutoff. Structures were converged on r²SCAN+rVV10's own forces, to 0.03 eV/Å unless a doubt says otherwise, by our optimiser, in which a learned potential only chooses the next point. Each energy is then a single point with a search for lower electronic states, magnetic ones included. The values in HSE06-D3(BJ), rev-vdW-DF2 and RPBE are such single points on r²SCAN+rVV10's structures, and not those methods' own minima or saddles. RPBE has no dispersion term, so can put a state that dispersion binds, as it does a large adsorbed molecule, far too high.", "search": "Paths were searched with the potential PET-MAD (PET-MAD-S 1.6, learned from r²SCAN without spin), with D3(BJ) added. From 2 choices of reacting atoms it relaxed 112 poses with the bonds half made, tried to climb from 19 of them to saddles, and drove the bonds from 10 other starts, and found 6 paths, repeats included. 4 of the lowest paths were then tried in DFT. The record gives one that runs downhill from the gas if there is one, and otherwise the lowest, preferring those without side reactions. Each saddle has a negative curvature in DFT, and was followed down on both sides. A lower path, or another reaction altogether, may exist. Any barrier between the gas and the path's start wasn't searched for in DFT.", "zero_point_terms": "They are harmonic, from the vibrations of 11 atoms at and around the reacting bonds, with all the others held. Each is for r²SCAN+rVV10's own states, and needn't suit a method whose value is between others.", "warnings": "The optimiser's points go through the program's interface for dynamics, which can warn of a trajectory's energy whenever the search jumps to an unrelated structure. A real change of electronic state at a given structure shows against its single point, and is then listed as a doubt."}, "known_errors": ["This sort of step missed our check against measurements. Against 3 measured activation energies of hydrides' and HCl's sticking on Si(001) and Ge(001), with zero-point terms added and the lowest of our mechanisms for each, r²SCAN+rVV10 was off by 0.33 eV on average (98% of their mean size), and too low in each. On the same structures the error was 0.26 eV (77%) in HSE06-D3(BJ), 0.21 eV (62%) in rev-vdW-DF2, 0.19 eV (57%) in RPBE. An apparent activation energy of sticking is only a rough measure of the saddle's energy from the gas.", "In 94 random steps of this kind, a second search with two to four times the tries found a path more than 0.1 eV lower, or one with no barrier, in 6, where barriers averaged 1.0 eV. Six slower ones hadn't ended, and neither search can find a mechanism that wasn't among its routes.", "On our structures, mostly of non-metals, VASP's single points repeated 133 of r²SCAN+rVV10's barriers to 0.008 eV on average (1% of their mean size), and 159 reaction energies to 0.012 eV (1%). A finer k-mesh moved such values by under 0.01 eV on average (under 1%), and by 0.17 eV at most.", "Energies are electronic ones, extrapolated to no smearing, with no zero-point, thermal or entropy terms and no spin–orbit coupling. They hold for this slab and coverage, and the slab's size wasn't varied for this case."], "reacting_bonds": {"site_and_mechanism": "SiH₂Cl goes to a surface Si atom and Cl to the other", "bonds_to_form": ["Si159–Si12", "Cl160–Si11"], "bonds_to_break": ["Si159–Cl160"]}, "outcome": "One saddle was found on the path.", "values": [{"quantity": "barrier", "definition": "The energy of the saddle less that of the path's start.", "eV": {"r²SCAN+rVV10": 0.05, "HSE06-D3(BJ)": 0.01, "rev-vdW-DF2": 0.08, "RPBE": 0.09}, "agreement": "The slab's 3 methods with dispersion span 0.07 eV.", "zero_point_term_to_add_eV": {"r²SCAN+rVV10": -0.01}}, {"quantity": "saddle's energy from the gas", "definition": "The energy of the saddle less that of the reactants apart. It's negative where the saddle lies below the gas's level.", "eV": {"r²SCAN+rVV10": -0.35, "HSE06-D3(BJ)": -0.54, "rev-vdW-DF2": -0.32, "RPBE": 0.21}, "agreement": "The slab's 3 methods with dispersion agree on the sign, and span 0.22 eV, or 63% of r²SCAN+rVV10's value. RPBE, without dispersion, has the opposite sign to r²SCAN+rVV10.", "zero_point_term_to_add_eV": {"r²SCAN+rVV10": 0.0}}, {"quantity": "reverse barrier", "definition": "The energy of the saddle less that of the path's end.", "eV": {"r²SCAN+rVV10": 2.07, "HSE06-D3(BJ)": 2.06, "rev-vdW-DF2": 1.92, "RPBE": 1.86}, "agreement": "The slab's 3 methods with dispersion span 0.15 eV, or 7% of r²SCAN+rVV10's value.", "zero_point_term_to_add_eV": {"r²SCAN+rVV10": -0.02}}, {"quantity": "largest rise", "definition": "Each method's own largest rise from one state to a later one, between the reactants and the products, among the states that it calculated. In r²SCAN+rVV10 it's from the path's start to the saddle.", "eV": {"r²SCAN+rVV10": 0.05, "HSE06-D3(BJ)": 0.01, "rev-vdW-DF2": 0.08, "RPBE": 0.21}, "agreement": "The slab's 3 methods with dispersion span 0.07 eV.", "zero_point_term_to_add_eV": {"r²SCAN+rVV10": -0.01}}, {"quantity": "adsorption energy", "definition": "The energy of the path's start less that of the reactants apart. It's negative where the gas binds, before it reacts. Only places near the reacting sites were searched.", "eV": {"r²SCAN+rVV10": -0.4, "HSE06-D3(BJ)": -0.55, "rev-vdW-DF2": -0.4, "RPBE": 0.12}, "agreement": "The slab's 3 methods with dispersion agree on the sign, and span 0.15 eV, or 38% of r²SCAN+rVV10's value. RPBE, without dispersion, has the opposite sign to r²SCAN+rVV10.", "zero_point_term_to_add_eV": {"r²SCAN+rVV10": 0.01}}, {"quantity": "reaction energy", "definition": "The energy of the path's end less that of the reactants apart. It's negative where the step releases energy. The product is the minimum in which this path ends, and may not be the lowest.", "eV": {"r²SCAN+rVV10": -2.42, "HSE06-D3(BJ)": -2.6, "rev-vdW-DF2": -2.25, "RPBE": -1.65}, "agreement": "The slab's 3 methods with dispersion agree on the sign, and span 0.35 eV, or 14% of r²SCAN+rVV10's value. RPBE, without dispersion, has the same sign as r²SCAN+rVV10.", "zero_point_term_to_add_eV": {"r²SCAN+rVV10": 0.02}}], "rate_constants": {"about": "log₁₀ of rates in s⁻¹ over one saddle at one site, by harmonic transition-state theory. Each takes its method's energies, and r²SCAN+rVV10's quantum vibrations of the atoms that the zero-point terms cover, with those under 50 cm⁻¹ raised to that. The spread is that of the methods with dispersion. It isn't the whole error, since tunnelling, other paths, anharmonic motion and the other atoms' entropy are left out. None is given where a barrier is too low for the theory, or from a molecule that the method binds by under 3kT. They haven't been checked against measurements, and aren't rates of growth or etching.", "tables": [{"of": "From the gas over the saddle. It's for a free site and an ideal gas at 1 Torr, and holds while adsorbed molecules mostly desorb again. None is given where they would mostly fill the site.", "rates": [{"celsius": 400, "log10_per_second": {"r²SCAN+rVV10": 3.2, "HSE06-D3(BJ)": 4.6, "rev-vdW-DF2": 3.0, "RPBE": -1.0}, "spread_in_decades": 1.6}, {"celsius": 600, "log10_per_second": {"r²SCAN+rVV10": 2.8, "HSE06-D3(BJ)": 3.9, "rev-vdW-DF2": 2.6, "RPBE": -0.4}, "spread_in_decades": 1.3}, {"celsius": 800, "log10_per_second": {"r²SCAN+rVV10": 2.6, "HSE06-D3(BJ)": 3.5, "rev-vdW-DF2": 2.5, "RPBE": 0.0}, "spread_in_decades": 1.0}, {"celsius": 1000, "log10_per_second": {"r²SCAN+rVV10": 2.5, "HSE06-D3(BJ)": 3.2, "rev-vdW-DF2": 2.4, "RPBE": 0.3}, "spread_in_decades": 0.8}]}, {"of": "From the path's start over the saddle. The molecule can desorb instead, so this doesn't rank gases by how readily they react.", "rates": [{"celsius": 400, "log10_per_second": {"r²SCAN+rVV10": 11.5, "HSE06-D3(BJ)": null, "rev-vdW-DF2": 11.3, "RPBE": null}}, {"celsius": 600, "log10_per_second": {"r²SCAN+rVV10": 11.5, "HSE06-D3(BJ)": null, "rev-vdW-DF2": 11.4, "RPBE": null}}, {"celsius": 800, "log10_per_second": {"r²SCAN+rVV10": 11.6, "HSE06-D3(BJ)": null, "rev-vdW-DF2": 11.4, "RPBE": null}}, {"celsius": 1000, "log10_per_second": {"r²SCAN+rVV10": 11.6, "HSE06-D3(BJ)": null, "rev-vdW-DF2": 11.5, "RPBE": null}}]}, {"of": "Backwards from the path's end over the saddle.", "rates": [{"celsius": 400, "log10_per_second": {"r²SCAN+rVV10": -3.1, "HSE06-D3(BJ)": -3.0, "rev-vdW-DF2": -2.0, "RPBE": -1.5}, "spread_in_decades": 1.1}, {"celsius": 600, "log10_per_second": {"r²SCAN+rVV10": 0.5, "HSE06-D3(BJ)": 0.5, "rev-vdW-DF2": 1.3, "RPBE": 1.7}, "spread_in_decades": 0.8}, {"celsius": 800, "log10_per_second": {"r²SCAN+rVV10": 2.7, "HSE06-D3(BJ)": 2.7, "rev-vdW-DF2": 3.4, "RPBE": 3.7}, "spread_in_decades": 0.7}, {"celsius": 1000, "log10_per_second": {"r²SCAN+rVV10": 4.2, "HSE06-D3(BJ)": 4.3, "rev-vdW-DF2": 4.8, "RPBE": 5.1}, "spread_in_decades": 0.6}]}]}, "notes": ["HSE06-D3(BJ)'s values are less sure, since the program warned of the surface before the step (dispersion reference change)."], "states": {"about": "All of these are r²SCAN+rVV10's, unless a key names another method. An atom's number is its place in the cell, and a bonded neighbour is any atom within about 1.3 times the sum of the covalent radii, which at a saddle can be a mere contact. Energies count from the surface before the step, with any arriving gas far away. An imaginary wavenumber is from DFT's curvature along a direction that the optimiser's model gave, so its size is a lower limit. Stiff vibrations are the harmonic ones above 1300 cm⁻¹, of the atoms around the reacting bonds alone. Bader's charges are left out where their basins were doubtful, and on a slab with covalent bonds between like atoms, where their signs can mislead. Löwdin's are on another scale, and are too positive by the electrons that their orbitals miss, as their mean shows. A slab's gap and edges are those of the whole thin slab at its k-points, surface states and underside included, so they aren't the material's own. Those points omit Γ, so they can overstate even the slab's gap, and serve only to compare states. Where a molecule has no bound empty level, its LUMO is a state of its box. The dipole is the whole cell's, and is positive where its positive end is on top.", "in_order": [{"state": "the surface before the step", "is": "a minimum", "bonded_neighbours_Å": {"Si11": "Si12 2.31, Si27 2.31, Si23 2.31", "Si12": "Si11 2.31, Si28 2.38, Si24 2.39"}, "loewdin_charges_e": {"Si11": 0.23, "Si12": -0.15, "mean of all atoms": 0.04}, "gap_eV": {"r²SCAN+rVV10": 1.19, "HSE06-D3(BJ)": 1.58}, "band_edges_from_the_vacuum_eV": {"r²SCAN+rVV10": {"highest_filled": -5.14, "lowest_empty": -3.95}, "HSE06-D3(BJ)": {"highest_filled": -5.33, "lowest_empty": -3.74}}, "dipole_e_Å": 0.15}, {"state": "the arriving gas", "is": "a molecule of SiH₂Cl₂", "lengths_Å": {"Si159–Cl160": 2.04}, "stiff_vibrations_per_cm": [2268, 2280], "bonded_neighbours_Å": {"Si159": "H162 1.47, H163 1.47, Cl160 2.04, Cl161 2.04", "Cl160": "Si159 2.04"}, "loewdin_charges_e": {"Si159": 0.97, "Cl160": -0.24, "mean of all atoms": 0.07}, "homo_lumo_gap_eV": {"r²SCAN+rVV10": 7.38, "HSE06-D3(BJ)": 8.03}}, {"state": "the path's start", "is": "a minimum", "energy_eV": -0.4, "lengths_Å": {"Si159–Si12": 3.57, "Cl160–Si11": 2.69, "Si159–Cl160": 2.1}, "stiff_vibrations_per_cm": [2283, 2318], "bonded_neighbours_Å": {"Si11": "Si27 2.32, Si23 2.32, Si12 2.36, Cl160 2.69", "Si12": "Si11 2.36, Si28 2.38, Si24 2.39", "Si159": "H163 1.47, H162 1.47, Cl161 2.04, Cl160 2.10", "Cl160": "Si159 2.10, Si11 2.69"}, "loewdin_charges_e": {"Si11": 0.26, "Si12": -0.23, "Si159": 0.93, "Cl160": -0.15, "mean of all atoms": 0.04}, "gap_eV": {"r²SCAN+rVV10": 1.5, "HSE06-D3(BJ)": 1.92}, "dipole_e_Å": 0.33}, {"state": "the saddle", "is": "a saddle", "energy_eV": -0.35, "lengths_Å": {"Si159–Si12": 3.01, "Cl160–Si11": 2.39, "Si159–Cl160": 2.17}, "angles_deg": {"Cl160–Si159–Si12": 83, "Si159–Cl160–Si11": 101}, "imaginary_wavenumber_per_cm": 58, "stiff_vibrations_per_cm": [2268, 2321], "bonded_neighbours_Å": {"Si11": "Si27 2.32, Si23 2.32, Si12 2.36, Cl160 2.39", "Si12": "Si11 2.36, Si28 2.38, Si24 2.38", "Si159": "H163 1.46, H162 1.47, Cl161 2.08, Cl160 2.17", "Cl160": "Si159 2.17, Si11 2.39"}, "loewdin_charges_e": {"Si11": 0.28, "Si12": -0.22, "Si159": 0.86, "Cl160": -0.08, "mean of all atoms": 0.04}, "gap_eV": {"r²SCAN+rVV10": 1.71, "HSE06-D3(BJ)": 2.14}, "dipole_e_Å": 0.13}, {"state": "the path's end", "is": "a minimum", "energy_eV": -2.42, "lengths_Å": {"Si159–Si12": 2.33, "Cl160–Si11": 2.09, "Si159–Cl160": 3.92}, "stiff_vibrations_per_cm": [2204, 2214], "bonded_neighbours_Å": {"Si11": "Cl160 2.09, Si23 2.33, Si27 2.33, Si12 2.41", "Si12": "Si159 2.33, Si28 2.36, Si24 2.36, Si11 2.41", "Si159": "H162 1.48, H163 1.48, Cl161 2.06, Si12 2.33", "Cl160": "Si11 2.09"}, "loewdin_charges_e": {"Si11": 0.38, "Si12": -0.03, "Si159": 0.64, "Cl160": -0.24, "mean of all atoms": 0.04}, "gap_eV": {"r²SCAN+rVV10": 1.98, "HSE06-D3(BJ)": 2.44}, "dipole_e_Å": -0.03}]}, "structures": {"about": "Positions in Å of the reacting groups and the atoms that hold them, with the vacuum along +z. The slab is periodic in its plane, so two bonded atoms may be printed a cell apart. The minima and saddles are r²SCAN+rVV10's.", "the path's start": "Si11 8.71 7.74 14.63; Si12 10.98 7.70 15.25; Si23 7.77 5.82 13.74; Si24 11.43 5.84 13.81; Si27 7.80 9.68 13.74; Si28 11.42 9.55 13.80; Si159 9.13 7.17 18.26; Cl160 7.52 7.73 17.04; Cl161 8.29 6.70 20.06; H162 9.73 5.97 17.67; H163 10.00 8.34 18.42", "the saddle": "Si11 8.63 7.74 14.69; Si12 10.94 7.70 15.19; Si23 7.76 5.81 13.74; Si24 11.44 5.83 13.80; Si27 7.79 9.68 13.73; Si28 11.42 9.56 13.80; Si159 9.84 7.44 17.98; Cl160 7.94 7.74 16.97; Cl161 9.03 7.21 19.88; H162 10.38 6.11 17.69; H163 10.59 8.69 18.09", "the path's end": "Si11 8.40 7.74 14.93; Si12 10.81 7.69 14.98; Si23 7.76 5.84 13.74; Si24 11.44 5.76 13.77; Si27 7.79 9.65 13.75; Si28 11.43 9.62 13.78; Si159 11.52 7.54 17.20; Cl160 7.62 7.69 16.87; Cl161 10.89 9.19 18.27; H162 10.94 6.33 17.84; H163 13.00 7.47 17.29"}, "run_times": ["relaxations with the learned potential PET-MAD and D3(BJ) (158 atoms): 86 s on 8 vCPUs (AMD EPYC).", "r²SCAN+rVV10 relaxation in our DFT code, with the learned potential PET-MAD choosing the steps, 6 runs (158 to 163 atoms): 70 to 140 s each on 16 vCPUs (AMD EPYC).", "r²SCAN+rVV10 single point in our DFT code, with a search for lower electronic states, 9 runs (158 to 163 atoms): 106 to 252 s each on 16 vCPUs (AMD EPYC).", "search for the step's paths with the learned potential PET-MAD and D3(BJ) (163 atoms): 3,814 s on 16 vCPUs (AMD EPYC).", "r²SCAN+rVV10 relaxation of a molecule in our DFT code, with the learned potential PET-MAD choosing the steps (5 atoms): 17 s on 8 vCPUs (AMD EPYC).", "r²SCAN+rVV10 single point of a molecule in our DFT code, with a search for lower electronic states (5 atoms): 21 s on 8 vCPUs (AMD EPYC).", "r²SCAN+rVV10 search for saddles and their ends in our DFT code, with the learned potential PET-MAD choosing the steps (163 atoms): 1,699 s on 16 vCPUs (AMD EPYC).", "rev-vdW-DF2 single point of a molecule in our DFT code, with a search for lower electronic states (5 atoms): 11 s on 8 vCPUs (AMD EPYC).", "RPBE single point of a molecule in our DFT code, with a search for lower electronic states (5 atoms): 7 s on 8 vCPUs (AMD EPYC).", "HSE06-D3(BJ) single point of a molecule in our DFT code, with a search for lower electronic states (5 atoms): 16 s on 8 vCPUs (AMD EPYC).", "rev-vdW-DF2 single point in our DFT code, with a search for lower electronic states (158 atoms): 90 s on 16 vCPUs (AMD EPYC).", "RPBE single point in our DFT code, with a search for lower electronic states (158 atoms): 89 s on 16 vCPUs (Intel Xeon).", "HSE06-D3(BJ) single point in our DFT code, with a search for lower electronic states (158 atoms): 22 s on one H200.", "rev-vdW-DF2 single points on 3 structures in our DFT code, with a search for lower electronic states (163 atoms): 273 s on 16 vCPUs (AMD EPYC).", "RPBE single points on 3 structures in our DFT code, with a search for lower electronic states (163 atoms): 219 s on 16 vCPUs (AMD EPYC).", "HSE06-D3(BJ) single points on 3 structures in our DFT code, with a search for lower electronic states (163 atoms): 74 s on one H200.", "r²SCAN+rVV10 force constants by finite differences in our DFT code, 4 runs (158 to 163 atoms): 675 to 1,120 s each on 16 vCPUs (AMD EPYC).", "r²SCAN+rVV10 force constants by finite differences in our DFT code (5 atoms): 58 s on 8 vCPUs (AMD EPYC)."]}